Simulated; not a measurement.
{"formula": "BaMnN2", "space_group": "Cmce", "property": "orbital make-up of the electronic states", "method": {"name": "r²SCAN, with Löwdin's projections of the states", "program": "our DFT code", "known_error": "In our tests on 61 crystals, our DFT code and VASP agreed within 0.05 eV on a centre and 1 point on a share nine times in ten, but another choice of orbitals often changes a share by 10 to 60% of itself, and typically moves a centre by 0.1 eV, or by 0.3 for an early metal's d and 0.7 for a metal's p."}, "notes": ["Our DFT code projects the states on free atoms' orbitals, made orthogonal by Löwdin's method, and our own script averages over energy, so counts and shares are approximate.", "A shell's centre is the mean energy of the middle 80% of its filled states, over all its element's atoms, and its marks are the means around their 10% and 90% points. Its count includes its share of the bonds, so a formally empty shell has one too.", "What a shell has below the lowest energy that is counted, as in the 2s bands of N, O and F, is left out, so its count can be short.", "Energies are from the Fermi level, and states are counted down to −12 eV, or −17 for Ba 5p. A shell may have gaps between its marks, so its centre is a mean and needn't be a level. Weight in a distant band can pull a mark far out, and the centre too.", "Densities of states are of both spins, and are converged to about 5%, except beside narrow peaks and in dips. Those at the Fermi level are averaged over about 0.1 eV, so beside a steep edge they take in its tail.", "The rest of the states lies in shells that aren't named, such as most elements' outer s, or in no orbital, as between the atoms. Most metals' empty p shells aren't projected on, so their neighbours' counts and shares take in part of that weight.", "The empty d shell of Ba is projected on for the shares, and not for the counts.", "The d shell of Ba is wide enough to take in part of the neighbours' states, so its weight at the Fermi level can be too high.", "These states are calculated without spin–orbit coupling, which would split Ba 5p.", "The remaining notes are on the crystal's structure and ground state.", "r²SCAN can give a metal moments that are too large, or that the real one lacks, and can choose the wrong order."], "caution": "The crystal's structure or ground state is in some doubt; see the notes after the results.", "structure": {"cell": {"a": 5.839, "b": 11.382, "c": 7.741}, "sites": [["Ba", "8f", 0, 0.1606, 0.0634], ["Mn", "8f", 0, 0.0529, 0.6371], ["N", "8e", 0.25, 0.3985, 0.25], ["N", "8f", 0, 0.108, 0.4135]], "relaxed_in": "r²SCAN", "starting_structure": "a calculated one from the Materials Project"}, "values": {"filled_shells": {"Ba 5p": {"electrons_per_atom": 5.9, "centre_eV": -13.67, "lower_mark_eV": -14.9, "upper_mark_eV": -13.0}, "Mn 3d": {"electrons_per_atom": 5.2, "centre_eV": -3.92, "lower_mark_eV": -6.0, "upper_mark_eV": -1.0}, "N 2p": {"electrons_per_atom": 4.3, "centre_eV": -4.2, "lower_mark_eV": -5.8, "upper_mark_eV": -1.8}}, "states_at_the_fermi_level_per_eV_per_atom": 0.31, "mean_states_per_eV_per_atom_in_ranges_from_the_fermi_level": {"−1.5 to 0 eV": 0.25, "−0.3 to 0 eV": 0.3, "0 to 0.3 eV": 0.28, "0 to 1.5 eV": 0.49}, "shares_at_the_fermi_level_percent": {"Mn 3d": 48, "N 2p": 37, "Ba 5d": 9, "the rest": 6}, "states_at_the_fermi_level_per_eV_per_atom_of_its_element": {"Ba 5d": 0.11, "Mn 3d": 0.6, "N 2p": 0.23}}, "ground_state": {"method": "r²SCAN", "program": "our DFT code", "energy_above_hull_meV_per_atom": 0, "magnetic_order": "antiferromagnetic"}, "notes_on_the_results": {"notes": ["Within 1.5 eV of the Fermi level the density of states, per eV and atom and averaged over about 0.1 eV, is highest (0.77) at +0.80 eV. It stays above half of that from +0.38 to +1.28 eV. Within 1.5 eV of the Fermi level it is lowest (0.11) at −1.05 eV.", "The remaining notes are on the crystal's structure and ground state.", "Without a U, r²SCAN may turn an insulating nitride with moments into a metal: in our tests HSE06 opened a gap of over 0.3 eV in 12 of 40 such metals."]}, "run_times": {"this_property": ["Our DFT code, r²SCAN single point with density of states, 2 runs (32 atoms, 90 k-points, 594-point k-mesh for the density of states, spin-polarised): 3.8 to 4.0 min each on 16 vCPUs (AMD EPYC).", "Of these, the runs added for the analysis of the shells (methods run: r²SCAN) used 61 vCPU-minutes.", "Of these, the runs added for the analysis of the Fermi level (methods run: r²SCAN) used 65 vCPU-minutes.", "A calculation may also rest on runs that weren't added for it."]}}